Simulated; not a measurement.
{"formula": "CdZnSe2", "space_group": "Pmn2_1", "property": "surface energy and band edges", "of": {"face": "(1 1 0)", "termination": "CdZnSe2, with CdZnSe2 at 1.18 Å beneath it as cut"}, "method": {"name": "r²SCAN+rVV10 on a slab, with HSE06 for the band edges that are marked so", "program": "dft", "known_error": "In our tests on ten faces, ionisation energies were on average 0.4 eV off in HSE06 and 0.8 in r²SCAN, and up to 1.1 and 1.7 too low (MgO), and seven faces' affinities 0.3 and 0.4 eV off on average, and up to 0.9 and 1.2; the surface energy is untested."}, "notes": ["The cut breaks 3.5 Cd–Se (2.62 Å) and 3.5 Zn–Se (2.48 Å) bonds per nm², for the two new faces together.", "The slab is bare and stoichiometric. A learned potential (PET-OMat) chose its cut and starting positions, from which r²SCAN+rVV10 relaxed it, with its middle held. A reconstruction may have been missed.", "The remaining notes are on the crystal's structure and ground state.", "The gap in r²SCAN+rVV10 is typically 20 to 30% too narrow, by our tests."], "values": {"surface_energy_J_per_m2": 0.43, "ionisation_energy_eV": 5.9, "electron_affinity_eV": 4.58, "ionisation_energy_hse06_eV": 6.19, "electron_affinity_hse06_eV": 4.34, "gap_at_face_eV": 1.32, "tensile_surface_stress_averaged_over_directions_N_per_m": 0.2, "outer_atoms_move_out_from_slab_middle_A": {"Se": {"least": 0.0, "greatest": 0.35}, "Cd": -0.45, "Zn": -0.73}}, "structure": {"cell": {"a": 4.119, "b": 7.26, "c": 6.751}, "sites": [["Cd", "2a", 0, 0.0935, 0], ["Zn", "2a", 0, 0.4228, 0.4973], ["Se", "2a", 0, 0.1042, 0.6106], ["Se", "2a", 0, 0.4351, 0.1325]], "relaxed_in": "r²SCAN+rVV10", "starting_structure": "a calculated one from the Alexandria database", "slab": {"atoms": 40, "thickness_A": 17.9, "surface_cell": {"a": 6.75, "b": 8.35, "gamma": 90.0}}}, "ground_state": {"method": "r²SCAN+rVV10", "program": "dft", "energy_above_hull_meV_per_atom": 17, "magnetic_order": "none"}, "notes_on_the_results": {"notes": ["The remaining notes are on the crystal's structure and ground state.", "Another structure of this formula, one built by analogy in space group I-42d, lies 13 meV per atom below the crystal."]}, "run_times": {"this_property": ["The learned potential PET-OMat, first guess at the structure, which DFT may not use (8 atoms): 14 s on 4 vCPUs (AMD EPYC).", "The learned potential PET-OMat, screening and relaxations of candidate slabs, 3 runs (at most 128 atoms): from 24 s (1 face) to 2.6 min (13 faces) on 16 vCPUs (Intel Xeon), summing to 3.8 min.", "r²SCAN+rVV10 relaxation in a fixed cell, 6 runs (cell with vacuum): from 16 s (16 atoms, 12 k-points, 4 steps) to 49 s (40 atoms, 6 k-points, 6 steps) on 16 vCPUs (AMD EPYC), summing to 3.2 min.", "r²SCAN+rVV10 single point, 9 runs: from 13 s (8 atoms, 54 k-points) to 57 s (24 atoms, 9 k-points, cell with vacuum) on 4 vCPUs (AMD EPYC), summing to 4.4 min.", "r²SCAN+rVV10 single point, 4 runs (cell with vacuum): from 18 s (24 atoms, 15 k-points) to 25 s (40 atoms, 9 k-points) on 16 vCPUs (AMD EPYC), summing to 88 s.", "r²SCAN+rVV10 single point with band energies, 3 runs (cell with vacuum): from 49 s to 73 s (both of those: 40 atoms, 9 k-points, bands at 16 k-points) on 16 vCPUs (AMD EPYC), summing to 2.9 min.", "r²SCAN+rVV10 single point with band energies, 2 runs (8 atoms, bands at 1 k-point): 11 s (45 k-points) and 19 s (108 k-points) on 4 vCPUs (AMD EPYC).", "HSE06 single point (8 atoms, 108 k-points): 34 s on 16 vCPUs (AMD EPYC).", "HSE06 single point, 3 runs (cell with vacuum): from 2.7 min (16 atoms, 6 k-points) to 11 min (24 atoms, 4 k-points) on 16 vCPUs (AMD EPYC), summing to 21 min.", "Together these used 9.1 vCPU-hours.", "These runs were for 3 cuts of its faces together."]}}